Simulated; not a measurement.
{"formula": "SrIr2Zn3", "space_group": "Cmcm", "property": "optical response and colour of a metal", "method": {"name": "r²SCAN", "program": "dft", "known_error": "In our tests on 21 metals, its reflectance near 633 nm missed the measured one by 4 percentage points in the median, but by 19 to 28 in copper, TiN and AuAl₂, and in an earlier test by 38 in VN."}, "notes": ["The spectrum is that of independent particles, without local fields or spin–orbit coupling. The free electrons' damping isn't calculated, but taken as 0.1 eV. The transitions between bands are smeared by 0.1 eV, and their lifetimes, which would smooth peaks and dips, are left out.", "A reflectance is a flat surface's at normal incidence, and the colour is that of its mirror reflection in daylight. They and ε are means over polarisations. The film is free-standing and has that mean ε, and the sunlight is AM1.5G. The sphere is far smaller than the wavelength, and a value for a range is a mean over photon energy.", "The lowest plasmon is taken as the first energy at which ε₁ rises through zero with an ε₂ under 2, or under 5 if that zero is sharp. The strongest peak of energy loss can lie far higher. Over 8 eV ε₁ often grazes zero, so the plasmon can be many eV wide, and another zero could have counted. Its energy hasn't been tested against measurement."], "values": {"unscreened_plasma_energy_of_free_electrons_eV": 3.35, "least_unscreened_plasma_energy_over_polarisations_eV": 2.27, "polarisation_of_plasmon_and_onset": "along b", "lowest_plasmon_eV": 12.72, "interband_onset_eV": null, "reflectance_percent": {"450 nm": 45, "550 nm": 52, "633 nm": 51, "650 nm": 52}, "permittivity_at_633_nm": {"ε1": -0.69, "ε2": 13}, "interband_ε2": {"0.5 eV": 75, "0.75 eV": 51, "1 eV": 30, "1.25 eV": 17, "1.5 eV": 14, "2 eV": 13, "3 eV": 7.3, "5 eV": 7.0}, "plasmonic_quality_−ε1/ε2_at_633_nm": 0.05, "colour_CIELAB": {"L*": 77, "a*": -2, "b*": 6, "C*": 6}, "sunlight_absorbed_by_an_opaque_piece_percent": 43, "daylight_through_a_10_nm_film_percent": 34, "width_of_hyperbolic_range_eV": 0.0, "absorption_of_a_small_sphere_in_water_um2_per_um3": {"400 to 700 nm": 24, "700 to 1350 nm": 6.5}, "mean_interband_ε2_from_800_to_2500_nm": 34}, "structure": {"cell": {"a": 9.743, "b": 8.091, "c": 5.654}, "sites": [["Sr", "4c", 0, 0.1597, 0.25], ["Ir", "8e", 0.2866, 0, 0], ["Zn", "4c", 0, 0.5452, 0.25], ["Zn", "8g", 0.1985, 0.7659, 0.25]], "relaxed_in": "r²SCAN", "starting_structure": "a calculated one from the Open Quantum Materials Database"}, "ground_state": {"method": "r²SCAN", "program": "dft", "energy_above_hull_meV_per_atom": 8, "magnetic_order": "none"}, "notes_on_the_results": {"notes": ["The free electrons' plasma energy is 3.35 eV (2.3 along a, 4.2 along b and 3.4 along c). The plasmon is given for light polarised along b, where the crystal conducts best. That polarisation's ε₁ first rises through zero at 3.99 eV, but with an ε₂ of 4.7 that is too damped to count as a plasmon. With such a loss a zero counts only if its width is under a fifth of its energy, and this one's width is 2.65 eV. The lowest zero that is sharp, or has little loss, is the plasmon at 12.72 eV.", "For light polarised along b, the ε₂ of the transitions between bands is already over 1 at 0.3 eV, the lowest energy that is looked at, so no onset is given. A clear window, in which it stays under 1 just above the plasmon, is looked for only where the plasmon lies under 5 eV.", "At 633 nm, by axis, ε is 7.5 + 19i along a, −8.7 + 12i along b and −0.88 + 8.4i along c. Depending on the polarisation, it reflects 49% along a, 64% along b and 42% along c, a contrast of 22 points.", "The absorption of a small sphere of it in water has no strong, clear peak between 0.5 and 5 eV, but rises to 51 μm² per μm³ by 5 eV. The sphere's plasmon needs ε₁ near −3.5 and a small ε₂.", "From 0.98 eV to 3.98 eV, ε₁ is negative for one polarisation and positive for another, and that is the widest of several such stretches. But to count as hyperbolic it has to be larger in size than ε₂ in both, and no such range is 0.05 eV wide. Within that stretch it comes nearest at 1.24 eV, where ε is 11 + 12i along a, −28 + 24i along b and −19 + 16i along c.", "The remaining notes are on the crystal's structure and ground state.", "The crystal lies 8 meV per atom above another structure of this formula, one built by analogy with a form of LaIr₂Zn₃, in space group P6/mmm."]}, "run_times": {"this_property": ["r²SCAN single point with independent-particle optics (12 atoms, 288 k-points, 144-point k-mesh for the optics, 177 bands, k·p interpolation between the k-points): 3.1 min on 4 vCPUs (AMD EPYC)."]}}